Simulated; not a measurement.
{"formula": "CaUO4", "space_group": "R-3m", "property": "dielectric response", "method": {"name": "r²SCAN perturbation theory, at 0 K", "program": "dft", "known_error": "In our tests against measurements, in r²SCAN, electronic permittivities over 5, in transition metals' compounds, were typically 16% too high (12 crystals), and static ones under 20 in those compounds were 13% off (10, mostly measured at room temperature), but no tested crystal had Pa or a heavier actinide."}, "notes": ["The indices and the reflectance, at normal incidence, hold well below the gap and above the vibrations, and the polarisability is by Clausius and Mossotti's relation. A single permittivity is a mean over directions, and the single index and the reflectance follow from the mean electronic permittivity. The principal indices are listed lowest first, and the birefringence is their spread.", "Tensors have x along a and y in the plane of a and b, and a Born tensor is that of the atom at its site's listed position, with a row for each direction of the field. An element's sites are numbered in the structure's order.", "The listed frequencies are harmonic, at Γ and transverse, with each degenerate set given once. Stability away from Γ wasn't calculated.", "The values leave out spin–orbit coupling.", "The remaining notes are on the crystal's structure and ground state.", "Where empty 5f levels set the gap, that in r²SCAN can be far narrower than a hybrid functional's, and we haven't tested it against measurement.", "With spin–orbit coupling a gap in r²SCAN is usually too narrow, so it needn't be nearer the real one than the gap without."], "values": {"static_permittivity": 18.1, "electronic_permittivity": 5.63, "ionic_permittivity": 12.4, "refractive_index": 2.37, "principal_refractive_indices": [2.164, 2.471, 2.471], "birefringence": 0.307, "reflectance_below_the_gap": 0.166, "electronic_polarisability_Å3_per_formula_unit": 11.1, "static_permittivity_tensor": [[20.4, 0, 0], [0, 20.4, 0], [0, 0, 13.5]], "electronic_permittivity_tensor": [[6.11, 0, 0], [0, 6.11, 0], [0, 0, 4.68]], "born_charges_e": [{"site": "Ca", "mean": 2.66, "tensor": [[2.22, 0, 0], [0, 2.22, 0], [0, 0, 3.53]]}, {"site": "U", "mean": 6.84, "tensor": [[7.37, 0, 0], [0, 7.37, 0], [0, 0, 5.79]]}, {"site": "O1", "mean": -2.62, "tensor": [[-3.43, 0, 0], [0, -3.43, 0], [0, 0, -1.01]]}, {"site": "O2", "mean": -2.13, "tensor": [[-1.37, 0, 0], [0, -1.37, 0], [0, 0, -3.64]]}], "infrared_active_frequencies_cm-1": [161, 256, 299, 383, 393, 545], "permittivity_that_each_adds": [0.17, 1.66, 8.64, 0.72, 0.02, 1.24], "other_optical_frequencies_cm-1": [340, 391, 522, 690], "highest_polar_longitudinal_frequency_cm-1": 757}, "measured": ["Measured: highest zone-centre phonon 696 cm⁻¹ (Raman spectroscopy).", "Measured: highest zone-centre phonon 695 cm⁻¹ (powder, micro-Raman spectroscopy)."], "structure": {"cell": {"a": 3.874, "c": 17.617}, "sites": [["Ca", "3a", 0, 0, 0], ["U", "3b", 0, 0, 0.5], ["O", "6c", 0, 0, 0.137], ["O", "6c", 0, 0, 0.3884]], "relaxed_in": "r²SCAN", "starting_structure": "a calculated one from the Materials Project"}, "ground_state": {"method": "r²SCAN", "program": "dft", "energy_above_hull_meV_per_atom": 0, "magnetic_order": "none"}, "notes_on_the_results": {"notes": ["Of the 12.4 that the ions add to the mean permittivity, 8.64 comes from the vibration at 299 cm⁻¹ (kinetic energy 77% O and 13% Ca), 1.66 from that at 256 cm⁻¹ (86% Ca) and 1.24 from that at 545 cm⁻¹ (85% O and 15% U). The lowest vibration that adds 0.1 or more is at 161 cm⁻¹ (74% Ca and 21% U), and adds 0.17. The polar vibrations' mean frequency, weighted by what each adds and taken over inverse squares, is 301 cm⁻¹.", "The lowest optical vibration's kinetic energy is 74% Ca and 21% U, and the highest one's 100% O.", "The structure's symmetry forbids piezoelectricity."]}, "run_times": {"this_property": ["r²SCAN DFPT Γ-point phonons, permittivity and Born charges with their ground state (6 atoms, 196 k-points, 256-point k-mesh for the field's response in a reduced basis, 576-point k-mesh for the sum of the electric susceptibility): 79 s on 16 vCPUs (AMD EPYC)."]}}